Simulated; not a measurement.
{"formula": "KBr", "space_group": "Fm-3m", "property": "the elastic constants, and the bulk, shear and Young's moduli", "method": {"name": "small strains, starting from the crystal as relaxed in rev-vdW-DF2", "program": "VASP 6.6.1", "run_in": "rev-vdW-DF2", "as_run": ["VASP strained the relaxed crystal, in rev-vdW-DF2."], "in_general": "The cell is strained slightly along each independent direction, its atoms are relaxed, and the elastic constants are read from the stresses, in the ground state's own method and magnetic order. The moduli are Hill's means for a dense polycrystal at 0 K. They say how a perfect crystal gives at first, and nothing of when it yields or breaks. Our DFT code, VASP or ABINIT gives the forces and stresses, and our own scripts fit the constants to them. Outside our DFT code they also relax the atoms, and they correct VASP's stress for its cutoff."}, "notes": ["VASP strained the relaxed crystal, in rev-vdW-DF2."], "caution": "Some of these results are doubtful; see the notes after them.", "structure": {"cell": {"a": 6.57}, "sites": [["K", "4a", 0, 0, 0], ["Br", "4b", 0.5, 0.5, 0.5]], "relaxed_in": "rev-vdW-DF2", "starting_structure": "a measured one from the Crystallography Open Database"}, "values": {"bulk_modulus_in_GPa": 16, "shear_modulus_in_GPa": 9, "Young's_modulus_in_GPa": 22}, "notes_on_the_results": {"notes": ["Elastic constants in GPa (atoms relaxed under strains of about 1%): C₁₁ = 40.7, C₁₂ = 3.8, C₄₄ = 5.0.", "A polycrystal, by Hill's mean: bulk modulus 16.1 GPa, shear modulus 8.7 GPa, Young's modulus 22.1 GPa, Poisson's ratio 0.27. The crystal is so anisotropic that the mean is only a rough guide, since Reuss's and Voigt's bounds put the shear modulus between 7.0 and 10.4 GPa."]}, "run_times": {"this_calculation": ["The learned potential PET-OMat, finite-difference Hessian to precondition DFT's relaxation, 2 runs (2 atoms): 1 s each on 4 vCPUs (AMD EPYC).", "VASP, rev-vdW-DF2 relaxation in a fixed cell for the elastic constants, 2 runs (2 atoms, 7×7×7 k-mesh, 1 step): 14 to 21 s each on 16 vCPUs (AMD EPYC).", "Together these used 9.5 vCPU-minutes."]}}